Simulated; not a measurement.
{"material": "amorphous Ge₂In₂O₇ on GaN", "family": "amorphous insulators on GaN and silicon carbide", "design": {"channel": "GaN", "host": "In", "guest": "Ge", "share": 0.5, "nitrogen": 0}, "what": "one cell of amorphous Ge₂In₂O₇", "formula": "In20Ge20O70", "method": "Quenched from the melt with the learned potential PET-MAD, which also gave the vibrations, and relaxed with its cell in r²SCAN (our DFT code). The gap with vibrations is from one snapshot, so its difference from the gap at rest is noisy. A gap is at Γ. It passes over one filled level for every 20 anions, and up to as many empty ones that are spread over fewer than ten atoms. The optical permittivity is from r²SCAN in VASP.", "check_against_measurements": {"summary": "Barriers for holes were compared with 18 photoemission values from three groups, mostly of simple oxides on GaN. A change of insulator within one group's values was 0.63 eV off, against 1.03 eV for predicting no change, but among the metal oxides alone it was hardly better than predicting no change. Barriers for electrons failed the same check (1.6 eV off, no better than no change), and oxynitrides, the interface's own dipole and the other properties are unchecked.", "properties": {"barrier for holes": {"bar": "missed, with an error in a change of 0.63 eV, where 0.5 was allowed and predicting no change gives 1.03", "least_change_taken_as_resolved": "0.65 eV"}}, "failed": {"barrier for electrons": "an error in a change of 1.63 eV, against a bar of 0.50 and 1.60 for predicting no change"}}, "known_limit": "Against 12 measured cases on GaN and SiC, ten of this method's conduction edges were within about 0.8 eV, as often high as low. MgO's was about 3 eV too low, and that of an oxide of Al and Ti 1.5 eV too high. So a change in the barrier for electrons between insulators was no better than predicting none.", "caveats": ["By our own rule, a cell is partly crystallised if its cations' strongest Bragg peak is over half a perfect crystal's. Glassy ones have 0.15 to 0.4 of it, and some lie between.", "The hybrid's gaps of these glasses can miss those of real films by about 2 eV either way. Silica's is 9.9 eV against a measured 8.9 (Afanas'ev and Stesmans, 2000), and MgO's barriers on GaN are 2.3 eV for holes and 0.1 for electrons, against a measured 1.2 and 2.8 (Supardan and colleagues, 2019)."], "quench_ps": 14.7, "partly_crystallised": false, "density_g_cm3": 5.185, "optical_permittivity_zz": 3.419, "gap_ev": {"r2scan": 2.199, "hse06": 3.267, "dielectric_dependent_pbe0": 4.408, "dielectric_dependent_pbe0_with_vibrations": 4.143}, "cations": {"Ge": {"anions_around": 4.15, "median_bond_angstrom": 1.763}, "In": {"anions_around": 5.3, "median_bond_angstrom": 2.147}}, "largest_force_left_ev_angstrom": 0.049, "structure_from_learned_potential": {"lattice_angstrom": [[11.642, 0.0, 0.0], [0.0, 11.642, 0.0], [0.0, 0.0, 11.642]], "sites_fractional": [["In", 0.623, 0.2946, 0.8323], ["O", 0.9307, 0.1581, 0.8713], ["O", 0.5893, 0.402, 0.061], ["In", 0.9893, 0.8813, 0.4178], ["Ge", 0.5497, 0.575, 0.4035], ["In", 0.2151, 0.8287, 0.9423], ["O", 0.2599, 0.4562, 0.8097], ["Ge", 0.2452, 0.0951, 0.8618], ["Ge", 0.7066, 0.809, 0.4131], ["O", 0.9533, 0.194, 0.3804], ["Ge", 0.7768, 0.9569, 0.2191], ["O", 0.345, 0.2628, 0.1303], ["O", 0.4199, 0.6504, 0.3861], ["Ge", 0.7232, 0.341, 0.0829], ["Ge", 0.5893, 0.3407, 0.4105], ["Ge", 0.2142, 0.3323, 0.1564], ["O", 0.694, 0.5886, 0.9101], ["O", 0.9231, 0.93, 0.2509], ["Ge", 0.0551, 0.6142, 0.3067], ["O", 0.4844, 0.3954, 0.8547], ["O", 0.9244, 0.5201, 0.9197], ["O", 0.4162, 0.0196, 0.5435], ["O", 0.6314, 0.6573, 0.6487], ["In", 0.9544, 0.305, 0.2404], ["O", 0.3154, 0.5621, 0.5838], ["O", 0.7672, 0.3178, 0.9396], ["Ge", 0.976, 0.6846, 0.6487], ["O", 0.9445, 0.2187, 0.0821], ["O", 0.342, 0.2121, 0.8619], ["O", 0.5912, 0.4734, 0.5129], ["O", 0.2317, 0.0124, 0.2191], ["O", 0.5546, 0.2151, 0.4899], ["O", 0.8351, 0.9555, 0.7947], ["O", 0.5683, 0.8492, 0.4562], ["In", 0.0959, 0.4965, 0.893], ["In", 0.7388, 0.5223, 0.6136], ["O", 0.4676, 0.8335, 0.6855], ["O", 0.1523, 0.3396, 0.5062], ["O", 0.3095, 0.9878, 0.9507], ["O", 0.1604, 0.598, 0.4191], ["Ge", 0.5232, 0.921, 0.5785], ["O", 0.3126, 0.2042, 0.4323], ["O", 0.084, 0.8677, 0.0691], ["O", 0.29, 0.7928, 0.1158], ["In", 0.5308, 0.5438, 0.9533], ["In", 0.0365, 0.4662, 0.5271], ["O", 0.6743, 0.123, 0.8406], ["O", 0.4522, 0.653, 0.8282], ["In", 0.9433, 0.7795, 0.1405], ["O", 0.0393, 0.8007, 0.5805], ["Ge", 0.0367, 0.238, 0.9615], ["O", 0.6503, 0.8148, 0.8382], ["O", 0.1932, 0.052, 0.7317], ["Ge", 0.4394, 0.1268, 0.4393], ["O", 0.7421, 0.3517, 0.41], ["O", 0.8558, 0.7146, 0.7332], ["In", 0.2607, 0.6128, 0.1094], ["O", 0.691, 0.6544, 0.4192], ["O", 0.149, 0.1384, 0.9714], ["O", 0.5276, 0.0872, 0.0893], ["O", 0.8251, 0.6407, 0.1244], ["O", 0.1293, 0.26, 0.2553], ["O", 0.1227, 0.3664, 0.0396], ["Ge", 0.1835, 0.8757, 0.1907], ["O", 0.5721, 0.281, 0.2641], ["O", 0.4712, 0.0753, 0.3022], ["O", 0.7827, 0.9595, 0.0701], ["O", 0.046, 0.3339, 0.8387], ["O", 0.7042, 0.0633, 0.2964], ["Ge", 0.7998, 0.8149, 0.8298], ["In", 0.2773, 0.631, 0.7518], ["In", 0.323, 0.3783, 0.5095], ["In", 0.7929, 0.5572, 0.2844], ["O", 0.8207, 0.8706, 0.4821], ["O", 0.9789, 0.4777, 0.338], ["Ge", 0.7395, 0.0503, 0.7244], ["In", 0.4575, 0.4135, 0.1919], ["O", 0.71, 0.8267, 0.2621], ["Ge", 0.593, 0.135, 0.2158], ["O", 0.4456, 0.4127, 0.3812], ["Ge", 0.8248, 0.6114, 0.9756], ["O", 0.1034, 0.0078, 0.4863], ["O", 0.8705, 0.7611, 0.9526], ["O", 0.9263, 0.6953, 0.3204], ["Ge", 0.2945, 0.6655, 0.4745], ["In", 0.8339, 0.2334, 0.5], ["O", 0.9007, 0.5904, 0.5531], ["Ge", 0.5578, 0.7309, 0.7514], ["O", 0.0809, 0.5843, 0.6992], ["O", 0.7261, 0.3777, 0.7157], ["O", 0.8235, 0.1506, 0.6529], ["O", 0.7159, 0.1959, 0.1229], ["O", 0.0847, 0.6252, 0.1602], ["O", 0.2191, 0.8004, 0.7675], ["O", 0.6448, 0.9942, 0.6269], ["In", 0.8065, 0.1126, 0.9877], ["O", 0.6075, 0.5168, 0.2758], ["O", 0.2015, 0.6386, 0.937], ["O", 0.267, 0.4619, 0.2139], ["In", 0.3568, 0.078, 0.1155], ["In", 0.8849, 0.3016, 0.7655], ["Ge", 0.3561, 0.3432, 0.7888], ["O", 0.819, 0.4091, 0.1765], ["O", 0.9181, 0.3583, 0.5986], ["O", 0.2864, 0.8042, 0.5169], ["In", 0.1332, 0.1724, 0.422], ["O", 0.3981, 0.3132, 0.6518], ["O", 0.4278, 0.5621, 0.0899], ["O", 0.1212, 0.8044, 0.3071], ["In", 0.1881, 0.9121, 0.6214]]}, "structure_after_r2scan": {"lattice_angstrom": [[11.594, -0.242, -0.377], [-0.242, 11.343, -0.127], [-0.377, -0.127, 11.877]], "sites_fractional": [["In", 0.6395, 0.3076, 0.8171], ["O", 0.9089, 0.1544, 0.8706], ["O", 0.5667, 0.4033, 0.0817], ["In", 0.9954, 0.8675, 0.4071], ["Ge", 0.5493, 0.5807, 0.4198], ["In", 0.2193, 0.8383, 0.9429], ["O", 0.2636, 0.4626, 0.8208], ["Ge", 0.2385, 0.1061, 0.8648], ["Ge", 0.6966, 0.8372, 0.4178], ["O", 0.9606, 0.1697, 0.3522], ["Ge", 0.7721, 0.9456, 0.2092], ["O", 0.3456, 0.2803, 0.1411], ["O", 0.438, 0.6846, 0.4257], ["Ge", 0.7045, 0.355, 0.101], ["Ge", 0.6472, 0.3226, 0.433], ["Ge", 0.2093, 0.34, 0.1566], ["O", 0.6918, 0.5576, 0.9242], ["O", 0.9179, 0.9203, 0.2417], ["Ge", 0.0578, 0.5938, 0.3087], ["O", 0.4972, 0.4012, 0.8409], ["O", 0.9312, 0.5099, 0.959], ["O", 0.4179, 0.0327, 0.5488], ["O", 0.5856, 0.6021, 0.6488], ["In", 0.9359, 0.2966, 0.2292], ["O", 0.3046, 0.5794, 0.5918], ["O", 0.7387, 0.3077, 0.9659], ["Ge", 0.9826, 0.6611, 0.6415], ["O", 0.9408, 0.2207, 0.0717], ["O", 0.3393, 0.2252, 0.8668], ["O", 0.6522, 0.4705, 0.4823], ["O", 0.2477, 0.0402, 0.2217], ["O", 0.5644, 0.2241, 0.5098], ["O", 0.8315, 0.9425, 0.7854], ["O", 0.5628, 0.895, 0.4367], ["In", 0.0918, 0.4995, 0.8962], ["In", 0.7438, 0.5346, 0.6324], ["O", 0.4497, 0.8011, 0.655], ["O", 0.1491, 0.3431, 0.4788], ["O", 0.3128, 0.0048, 0.9556], ["O", 0.1793, 0.6108, 0.4024], ["Ge", 0.5026, 0.9107, 0.5673], ["O", 0.3214, 0.2158, 0.4241], ["O", 0.0951, 0.885, 0.061], ["O", 0.2994, 0.8112, 0.1237], ["In", 0.5197, 0.5433, 0.9613], ["In", 0.9812, 0.3852, 0.4915], ["O", 0.663, 0.1206, 0.831], ["O", 0.4441, 0.6572, 0.8348], ["In", 0.9756, 0.7798, 0.1406], ["O", 0.035, 0.7825, 0.5717], ["Ge", 0.0275, 0.2405, 0.9549], ["O", 0.653, 0.7787, 0.8242], ["O", 0.1823, 0.0595, 0.7343], ["Ge", 0.4454, 0.1382, 0.4437], ["O", 0.7929, 0.2941, 0.4386], ["O", 0.8435, 0.6964, 0.6981], ["In", 0.2596, 0.6267, 0.1176], ["O", 0.6894, 0.6856, 0.4525], ["O", 0.1378, 0.139, 0.9638], ["O", 0.5422, 0.1106, 0.1025], ["O", 0.823, 0.6765, 0.1149], ["O", 0.1217, 0.2614, 0.2414], ["O", 0.1259, 0.3689, 0.0316], ["Ge", 0.197, 0.8999, 0.1865], ["O", 0.5898, 0.299, 0.2917], ["O", 0.485, 0.0896, 0.311], ["O", 0.7552, 0.9669, 0.0666], ["O", 0.0376, 0.3328, 0.8328], ["O", 0.7144, 0.0519, 0.3018], ["Ge", 0.8004, 0.7952, 0.8075], ["In", 0.2684, 0.6368, 0.758], ["In", 0.3158, 0.3986, 0.5056], ["In", 0.7671, 0.6125, 0.2678], ["O", 0.8252, 0.9185, 0.4667], ["O", 0.9879, 0.4556, 0.3289], ["Ge", 0.7226, 0.0332, 0.7274], ["In", 0.4541, 0.4359, 0.2127], ["O", 0.7069, 0.8147, 0.2684], ["Ge", 0.609, 0.1472, 0.2349], ["O", 0.4435, 0.4536, 0.3984], ["Ge", 0.8269, 0.6068, 0.9792], ["O", 0.0942, 0.0088, 0.4859], ["O", 0.8811, 0.7458, 0.9237], ["O", 0.937, 0.6854, 0.3348], ["Ge", 0.2996, 0.683, 0.4825], ["In", 0.8552, 0.1185, 0.4769], ["O", 0.9124, 0.5387, 0.5637], ["Ge", 0.5402, 0.7102, 0.7378], ["O", 0.0787, 0.598, 0.7366], ["O", 0.7603, 0.3764, 0.7148], ["O", 0.7818, 0.1289, 0.6343], ["O", 0.7384, 0.217, 0.1641], ["O", 0.08, 0.623, 0.1663], ["O", 0.2248, 0.8135, 0.77], ["O", 0.6335, 0.9338, 0.6489], ["In", 0.7862, 0.1271, 0.9934], ["O", 0.5939, 0.5644, 0.2791], ["O", 0.1989, 0.6504, 0.9482], ["O", 0.264, 0.4753, 0.2189], ["In", 0.3691, 0.0998, 0.1146], ["In", 0.8998, 0.2583, 0.7279], ["Ge", 0.3553, 0.3512, 0.7856], ["O", 0.8052, 0.4429, 0.1847], ["O", 0.9749, 0.2346, 0.5814], ["O", 0.2761, 0.829, 0.5073], ["In", 0.1412, 0.1694, 0.4019], ["O", 0.376, 0.3183, 0.6482], ["O", 0.4219, 0.5733, 0.0912], ["O", 0.1184, 0.8271, 0.285], ["In", 0.1821, 0.9176, 0.6241]]}, "run_times": ["r²SCAN and HSE06 on the channel's crystal in our DFT code (4 atoms): 11 s on 16 vCPUs (Intel Xeon).", "melt, quench and vibrations of the glass with PET-MAD, 6 runs (110 atoms): 1,617 to 2,341 s each on 4 vCPUs (AMD EPYC).", "r²SCAN relaxation of the glass in our DFT code, 6 runs (110 atoms): 145 to 661 s each on 16 vCPUs (AMD EPYC).", "levels of the glass in our DFT code, once with HSE06 and twice with dielectric-dependent PBE0, 6 runs (110 atoms): 272 to 592 s each on 16 vCPUs (AMD EPYC, Intel Xeon).", "melt and quench of the insulator on the channel with PET-MAD, 10 runs (298 atoms): 800 to 2,537 s each on 16 vCPUs (AMD EPYC, Intel Xeon).", "r²SCAN relaxation of the stack in our DFT code, 10 runs (388 atoms): 312 to 782 s each on 16 vCPUs (AMD EPYC, Intel Xeon)."]}